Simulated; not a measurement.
{"formula": "Cs3In3(PO4)4", "space_group": "C2/c", "property": "elastic stiffness", "method": {"name": "r²SCAN, from the stresses under strains of about 1% with the atoms relaxed, at 0 K", "program": "dft", "known_error": "In our tests of r²SCAN on semiconductors and insulators without moments, the bulk modulus was typically 6% from the measured one (167 crystals), and the shear modulus 4%, mostly too high (57)."}, "notes": ["The constants are the independent ones, in Voigt's notation, with x along a and y in the plane of a and b.", "The first three moduli are a polycrystal's, as Hill's means of Reuss's and Voigt's bounds, and they give the sound speeds and the Debye temperature. The hydrostatic bulk modulus is a single crystal's, in the limit of zero pressure. The minimum conductivity is Cahill's estimate of what vibrations alone would carry in the same solid fully disordered, at high temperature, and isn't the crystal's.", "An elastically stable crystal can still have unstable vibrations.", "The remaining notes are on the crystal's structure and ground state.", "The gap in r²SCAN is typically 20 to 30% too narrow, by our tests."], "structure": {"cell": {"a": 16.485, "b": 10.112, "c": 9.997, "beta": 91.5}, "sites": [["Cs", "4c", 0.25, 0.25, 0], ["Cs", "8f", 0.1134, 0.0561, 0.6855], ["In", "4e", 0, 0.5842, 0.25], ["In", "8f", 0.1465, 0.3187, 0.3312], ["P", "8f", 0.0108, 0.2855, 0.0613], ["P", "8f", 0.1993, 0.4153, 0.6447], ["O", "8f", 0.0293, 0.4174, 0.3857], ["O", "8f", 0.0379, 0.2927, 0.916], ["O", "8f", 0.0598, 0.185, 0.4263], ["O", "8f", 0.085, 0.2488, 0.1485], ["O", "8f", 0.1164, 0.3633, 0.6841], ["O", "8f", 0.208, 0.419, 0.4915], ["O", "8f", 0.2127, 0.4452, 0.2031], ["O", "8f", 0.2337, 0.1738, 0.2939]], "relaxed_in": "r²SCAN", "starting_structure": "a measured one from the Crystallography Open Database"}, "values": {"bulk_modulus_GPa": 58.6, "shear_modulus_GPa": 28.3, "young_modulus_GPa": 73.2, "poisson_ratio": 0.29, "elastically_stable": true, "elastic_constants_GPa": {"C11": 108, "C12": 41.9, "C13": 35.1, "C22": 88.8, "C23": 29.0, "C33": 124, "C44": 20.4, "C55": 28.4, "C66": 26.9, "C15": 7.8, "C25": -0.6, "C35": 2.1, "C46": 2.6}, "density_g_per_cm3": 4.48, "hydrostatic_bulk_modulus_GPa": 58.1, "bulk_modulus_bounds_GPa": [58.1, 59.2], "shear_modulus_bounds_GPa": [27.3, 29.4], "universal_anisotropy_index": 0.42, "bulk_over_shear_modulus": 2.07, "young_moduli_along_x_y_z_GPa": [81.9, 69.9, 109], "linear_compressibilities_along_x_y_z_per_TPa": [4.94, 7.29, 4.99], "longitudinal_sound_speed_km_per_s": 4.64, "transverse_sound_speed_km_per_s": 2.52, "mean_sound_speed_km_per_s": 2.81, "debye_temperature_K": 332, "minimum_lattice_thermal_conductivity_W_per_m_K": 0.85}, "ground_state": {"method": "r²SCAN", "program": "dft", "energy_above_hull_meV_per_atom": 0, "magnetic_order": "none"}, "run_times": {"this_property": ["r²SCAN relaxation in a fixed cell for the elastic constants, 9 runs (52 atoms, 24 k-points): from 27 s (3 steps) to 1.9 min (6 steps) on 16 vCPUs (Intel Xeon), summing to 8.8 min."]}}